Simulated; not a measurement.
{"formula": "LaPtZnGa2", "space_group": "Imm2", "property": "optical response and colour of a metal", "method": {"name": "r²SCAN", "program": "dft", "known_error": "In our tests on 21 metals, its reflectance near 633 nm missed the measured one by 4 percentage points in the median, but by 19 to 28 in copper, TiN and AuAl₂, and in an earlier test by 38 in VN."}, "notes": ["The spectrum is that of independent particles, without local fields or spin–orbit coupling. The free electrons' damping isn't calculated, but taken as 0.1 eV. The transitions between bands are smeared by 0.1 eV, and their lifetimes, which would smooth peaks and dips, are left out.", "A reflectance is a flat surface's at normal incidence, and the colour is that of its mirror reflection in daylight. They and ε are means over polarisations. The film is free-standing and has that mean ε, and the sunlight is AM1.5G. The sphere is far smaller than the wavelength, and a value for a range is a mean over photon energy.", "r²SCAN misplaces the f levels of La, so the transitions from or to them are unreliable.", "The lowest plasmon is taken as the first energy at which ε₁ rises through zero with an ε₂ under 2, or under 5 if that zero is sharp. The strongest peak of energy loss can lie far higher. Over 8 eV ε₁ often grazes zero, so the plasmon can be many eV wide, and another zero could have counted. Its energy hasn't been tested against measurement."], "structure": {"cell": {"a": 4.316, "b": 4.295, "c": 10.668}, "sites": [["La", "2a", 0, 0, 0], ["Pt", "2a", 0, 0, 0.3759], ["Zn", "2b", 0, 0.5, 0.2444], ["Ga", "2a", 0, 0, 0.608], ["Ga", "2b", 0, 0.5, 0.7503]], "relaxed_in": "r²SCAN", "starting_structure": "a calculated one from the Alexandria database"}, "values": {"unscreened_plasma_energy_of_free_electrons_eV": 5.07, "least_unscreened_plasma_energy_over_polarisations_eV": 4.59, "polarisation_of_plasmon_and_onset": "along a", "lowest_plasmon_eV": 13.59, "interband_onset_eV": null, "reflectance_percent": {"450 nm": 47, "550 nm": 56, "633 nm": 64, "650 nm": 65}, "permittivity_at_633_nm": {"ε1": -10, "ε2": 17}, "interband_ε2": {"0.5 eV": 51, "0.75 eV": 41, "1 eV": 41, "1.25 eV": 31, "1.5 eV": 26, "2 eV": 16, "3 eV": 11, "5 eV": 8.2}, "plasmonic_quality_−ε1/ε2_at_633_nm": 0.59, "colour_CIELAB": {"L*": 80, "a*": 2, "b*": 9, "C*": 10}, "sunlight_absorbed_by_an_opaque_piece_percent": 37, "daylight_through_a_10_nm_film_percent": 30, "width_of_hyperbolic_range_eV": 0.0, "absorption_of_a_small_sphere_in_water_um2_per_um3": {"400 to 700 nm": 20, "700 to 1350 nm": 4.6}, "mean_interband_ε2_from_800_to_2500_nm": 37}, "ground_state": {"method": "r²SCAN", "program": "dft", "energy_above_hull_meV_per_atom": 25, "magnetic_order": "none"}, "notes_on_the_results": {"notes": ["The free electrons' plasma energy is 5.07 eV (5.3 along a, 5.3 along b and 4.6 along c). The plasmon is given for light polarised along a, where the crystal conducts best. With the transitions between bands, the lowest plasmon lies at 13.59 eV, where that polarisation's ε₁ rises through zero and ε₂, with the free electrons' part, is 0.77.", "For light polarised along a, the ε₂ of the transitions between bands is already over 1 at 0.3 eV, the lowest energy that is looked at, so no onset is given. A clear window, in which it stays under 1 just above the plasmon, is looked for only where the plasmon lies under 5 eV.", "At 633 nm, by axis, ε is −11 + 17i along a, −14 + 21i along b and −4.9 + 14i along c. Depending on the polarisation, it reflects 66% along a, 70% along b and 56% along c, a contrast of 14 points.", "The absorption of a small sphere of it in water has no strong, clear peak between 0.5 and 5 eV, but rises to 62 μm² per μm³ by 5 eV. The sphere's plasmon needs ε₁ near −3.5 and a small ε₂.", "From 1.15 eV to 1.29 eV, ε₁ is negative for one polarisation and positive for another. But to count as hyperbolic it has to be larger in size than ε₂ in both, and no such range is 0.05 eV wide. Within that stretch it comes nearest at 1.21 eV, where ε is −20 + 37i along a, 0.34 + 33i along b and −23 + 33i along c."]}, "run_times": {"this_property": ["r²SCAN single point with independent-particle optics (5 atoms, 576 k-points, 82 bands, k·p interpolation between the k-points): 74 s on 4 vCPUs (AMD EPYC)."]}}